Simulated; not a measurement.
{"formula": "Rb2LiLuBr6", "space_group": "Fm-3m", "property": "Bader charges", "method": {"name": "r²SCAN+rVV10, with Bader's analysis of the density", "program": "our DFT code", "known_error": "In our tests on over 100 crystals, our DFT code's and VASP's mean charges of an element differed by 0.01 e in the median, and by about 0.3 e at most, in perchlorates, where our DFT code's match a calculation with all the electrons."}, "notes": ["A Bader charge is not an oxidation state: in a salt it's usually smaller, and in an alloy it also counts how the atoms share the space.", "Our own script averages the atoms' charges, and gives any maximum of the density on a bond between two like atoms of a non-metal or metalloid to those atoms.", "The remaining notes are on the crystal's structure and ground state.", "The gap of a halide in r²SCAN+rVV10 is typically 25 to 35% too narrow, by our tests."], "structure": {"cell": {"a": 10.766}, "sites": [["Rb", "8c", 0.25, 0.25, 0.25], ["Li", "4a", 0, 0, 0], ["Lu", "4b", 0.5, 0.5, 0.5], ["Br", "24e", 0.2483, 0, 0]], "relaxed_in": "r²SCAN+rVV10", "starting_structure": "a calculated one from the Alexandria database"}, "values": {"mean_charges_e": {"Rb": 0.88, "Li": 0.91, "Lu": 2.03, "Br": -0.78}, "mean_basin_volumes_Å3": {"Rb": 30.2, "Li": 3.8, "Lu": 13.7, "Br": 39.0}}, "ground_state": {"method": "r²SCAN+rVV10", "program": "our DFT code", "energy_above_hull_meV_per_atom": 0, "magnetic_order": "none"}, "run_times": {"this_property": ["Our DFT code, r²SCAN+rVV10 single point with Bader charges (10 atoms, 5×5×5 k-mesh): 17 s on 4 vCPUs (AMD EPYC)."]}}